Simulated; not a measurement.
{"material": "amorphous SiO₂/largely crystalline HfO₂ with an oxide layer of 50% Mg and 50% Sm", "family": "dipole layers between amorphous silica and largely crystalline hafnia", "design": {"dopant": "Mg", "codopant": "Sm", "share": 50}, "added_cations_1e14_per_cm2": {"Mg": 3.63, "Sm": 3.63}, "method": "Learned potentials made this structure. NEP89 quenched the two films, and PET-MAD relaxed them, and then, with every mass set to 25 u, melted the middle of the stack at 5000 K, held it at 3200 K for 4.5 ps, cooled it to 1400 K in 9 ps and then to 100 K, and relaxed it. r²SCAN in our DFT code at 500 eV (PAW, Γ point, dipole correction) then relaxed it for up to 12 steps, towards 0.12 eV/Å. Atoms tagged 0 stayed where the potentials put them, and those tagged 2 moved as one body. The undoped stacks' and crystalline oxides' values were calculated beforehand in our DFT code, with the same PAW files. A threshold shift is the vacuum step of a blank, which is the same stack with a layer of HfO₂, less this stack's. The learned potential is poor for open 4f shells, so it melted Y in place of Sm, and only the DFT relaxation tells the two apart. There Sm is trivalent, with its 4f electrons held in the core, so their levels are left out of the gap.", "check_against_measurements": "This method missed its check: for six elements, differences between mean shifts were 0.32 V off, where 0.25 was allowed and predicting no change gives 0.44. That supports a large change's direction, and not its size. The other quantities are unchecked. No measured shift was compared for Sm.", "limits": "There is no silicon channel, gate metal or fixed charge, and the layer was put at the interface by hand. The potentials have no explicit long-range electrostatics. PET-MAD's energies favour large dipoles more than r²SCAN's do, so it probably exaggerates differences between layers. The slab's free faces can set its gap. The melt's height is fixed by an assumed volume for each oxide, which the added thickness mostly repeats.", "note": "This is one small glass. Its step scatters from glass to glass by 0.6 to 1.2 V, depending on the layer, so only the mean of many is a prediction. A state's shares are as our DFT code divides it among the atoms, and another division would give other shares.", "caution": "Some of these results are doubtful; see the notes after them.", "zero_of_the_shifts": "The blank only adds HfO₂ to HfO₂, which should shift nothing, yet its vacuum step lies 0.26 ± 0.05 V from that of the stack with no layer, for an unknown cause. So the zero of these shifts is unsure by about that much, and those from the blank were mostly more negative than the measured ones.", "threshold_shift_of_all_cells_V": {"mean": -0.436, "standard_error": 0.072, "cells": 128, "mean_from_the_stack_with_no_layer": -0.172}, "r2SCAN": {"vacuum_step_hafnia_less_silica_eV": -2.667, "slab_gap_eV": 3.556, "highest_filled_state_shares": {"O": 0.95, "Si": 0.03, "Hf": 0.0, "Mg": 0.01, "Sm": 0.0}, "lowest_empty_state_shares": {"O": 0.4, "Si": 0.0, "Hf": 0.6, "Mg": 0.0, "Sm": 0.0}, "threshold_shift_V": 0.826, "largest_force_left_eV_per_angstrom": 0.076, "dopants": {"Mg": {"effective_coordination_number": 4.12, "oxygen_bond_angstrom": 2.017, "share_of_its_oxygens_on_Si": 0.65, "share_of_its_oxygens_on_Hf": 0.59}, "Sm": {"effective_coordination_number": 5.06, "oxygen_bond_angstrom": 2.326, "share_of_its_oxygens_on_Si": 0.55, "share_of_its_oxygens_on_Hf": 0.6}}, "Si_O_Si_bridges": 36, "oxygens_on_one_Si": 24, "O_O_bonds": 0}, "structure_from_the_learned_potentials": {"cell_angstrom": [10.5, 10.5, 29.0], "elements": "O Si O Si O O Si Si O Si O Si O O O O Si O O O O Si Si O O O Si O O O O O Si O O O O Si O O O O Si O O Si Si Si O O O Si O O Si O O O O O O Si Si O O O O O Si Si Si Si O Hf O O Hf O O O Hf Hf O O O Hf O Hf O Hf O O Hf O O O O Hf O O O O O Hf Hf O O Hf Hf O O Hf Hf O Hf O O Hf O O O O O O O O Hf O Hf O Hf O O O O O O Hf O O O Hf Hf Hf O Mg Mg O Sm O O Mg O Sm O Sm Mg Sm O O O O", "tags": "001110000111110001010111100110010101011101101011111100110110000000000011112222222112121111212222121111112121222222222121111222211122121211112111111111111111111111", "positions_angstrom": [[10.264, 2.8, 5.51], [2.263, 7.018, 7.054], [2.196, 6.115, 11.322], [8.66, 1.146, 13.687], [5.041, 6.243, 14.823], [3.798, 2.827, 8.299], [10.419, 5.594, 7.55], [8.931, 3.667, 6.019], [3.517, 6.931, 6.051], [3.871, 2.545, 13.559], [4.289, 0.84, 10.068], [3.716, 2.376, 9.86], [2.709, 3.493, 14.103], [6.185, 9.523, 10.874], [2.628, 7.058, 8.635], [5.298, 7.05, 7.875], [6.586, 6.3, 8.467], [0.041, 9.31, 15.753], [7.691, 7.498, 8.532], [8.997, 6.667, 10.771], [1.378, 5.684, 6.871], [0.69, 10.213, 14.55], [5.235, 7.891, 14.615], [8.144, 1.24, 12.176], [0.85, 0.241, 11.097], [4.754, 1.205, 6.358], [3.985, 2.627, 6.695], [6.778, 1.52, 10.035], [5.191, 3.638, 13.646], [5.816, 10.239, 8.328], [1.142, 0.468, 6.14], [6.736, 8.138, 13.956], [9.658, 3.0, 8.58], [4.752, 8.738, 15.877], [2.437, 2.69, 6.146], [2.125, 2.309, 10.164], [10.167, 6.987, 8.326], [5.865, 5.127, 13.949], [9.232, 2.32, 9.954], [4.417, 8.362, 13.222], [7.506, 3.908, 5.232], [1.341, 8.308, 10.667], [5.786, 0.242, 9.865], [3.308, 9.922, 7.45], [4.423, 3.353, 10.878], [5.055, 7.336, 6.288], [0.535, 9.586, 10.02], [9.072, 7.539, 9.424], [6.179, 6.08, 10.016], [7.589, 0.406, 14.679], [9.498, 9.074, 9.846], [1.583, 1.64, 11.511], [1.452, 8.335, 6.546], [1.031, 9.946, 8.547], [2.541, 7.229, 10.238], [0.543, 2.503, 12.331], [5.306, 8.948, 6.064], [3.967, 7.907, 10.584], [7.612, 3.726, 11.413], [5.923, 6.235, 5.422], [10.247, 4.506, 8.732], [1.723, 9.815, 7.125], [6.281, 4.722, 5.994], [6.855, 5.044, 7.483], [4.933, 3.802, 6.066], [8.547, 2.899, 7.401], [9.44, 5.187, 6.329], [0.447, 2.175, 7.995], [0.943, 2.064, 6.425], [4.836, 10.209, 7.023], [4.195, 3.699, 18.08], [7.932, 2.225, 10.919], [2.746, 4.608, 18.14], [0.642, 3.887, 18.0], [0.587, 6.337, 23.704], [0.582, 8.779, 23.766], [9.337, 2.391, 23.343], [2.333, 6.386, 21.746], [4.083, 6.336, 23.703], [2.334, 1.139, 21.761], [2.333, 7.632, 23.335], [5.583, 7.758, 11.537], [8.023, 8.419, 16.457], [9.334, 9.111, 21.952], [4.514, 1.246, 14.321], [5.836, 2.391, 23.343], [7.434, 3.1, 16.716], [5.752, 1.135, 19.656], [7.58, 5.505, 19.989], [9.552, 6.44, 19.531], [5.831, 6.39, 21.745], [3.833, 7.348, 18.935], [0.586, 4.974, 22.227], [2.334, 3.857, 21.946], [7.585, 8.779, 23.768], [0.585, 3.536, 23.762], [7.522, 10.441, 20.097], [9.334, 7.635, 23.336], [7.281, 2.462, 19.688], [9.225, 5.295, 17.926], [7.409, 4.941, 14.415], [0.61, 5.038, 20.025], [4.175, 2.455, 19.232], [8.502, 8.846, 14.633], [4.084, 10.226, 22.244], [0.533, 0.125, 20.026], [9.337, 6.387, 21.749], [0.763, 3.201, 14.193], [7.586, 10.227, 22.246], [5.836, 3.862, 21.948], [7.586, 1.094, 23.72], [2.335, 2.389, 23.344], [0.584, 10.226, 22.244], [9.338, 3.857, 21.944], [7.588, 4.973, 22.225], [0.588, 1.092, 23.72], [4.082, 8.777, 23.764], [7.589, 9.279, 18.137], [4.086, 1.091, 23.719], [0.889, 7.216, 18.739], [4.183, 10.432, 20.148], [5.588, 4.679, 18.336], [4.473, 2.946, 16.716], [5.836, 9.115, 21.956], [7.588, 3.536, 23.758], [5.835, 1.143, 21.761], [5.834, 7.633, 23.335], [1.504, 2.206, 18.389], [5.608, 6.355, 19.605], [5.98, 0.232, 17.823], [4.084, 4.973, 22.227], [2.333, 9.112, 21.953], [0.154, 3.835, 16.111], [9.335, 1.138, 21.763], [1.728, 9.25, 13.741], [7.583, 6.339, 23.698], [2.512, 9.973, 18.112], [2.431, 0.887, 19.486], [9.535, 2.99, 18.866], [4.074, 5.159, 20.252], [4.084, 3.534, 23.76], [9.189, 1.204, 19.645], [2.42, 6.164, 19.575], [7.691, 3.968, 18.446], [6.194, 8.016, 18.73], [8.692, 3.967, 15.523], [3.483, 10.17, 13.524], [9.77, 10.399, 13.643], [5.97, 1.574, 15.956], [9.062, 8.265, 19.096], [0.118, 5.061, 13.474], [5.857, 4.487, 11.045], [2.974, 1.449, 12.483], [1.041, 7.101, 12.886], [9.148, 0.19, 17.977], [8.664, 5.48, 12.537], [4.315, 8.942, 17.816], [0.42, 9.249, 17.935], [1.208, 1.186, 14.851], [6.03, 5.866, 12.478], [9.466, 7.509, 13.525], [9.159, 2.549, 14.266]]}, "structure_after_r2SCAN": {"cell_angstrom": [10.5, 10.5, 29.0], "elements": "O Si O Si O O Si Si O Si O Si O O O O Si O O O O Si Si O O O Si O O O O O Si O O O O Si O O O O Si O O Si Si Si O O O Si O O Si O O O O O O Si Si O O O O O Si Si Si Si O Hf O O Hf O O O Hf Hf O O O Hf O Hf O Hf O O Hf O O O O Hf O O O O O Hf Hf O O Hf Hf O O Hf Hf O Hf O O Hf O O O O O O O O Hf O Hf O Hf O O O O O O Hf O O O Hf Hf Hf O Mg Mg O Sm O O Mg O Sm O Sm Mg Sm O O O O", "tags": "001110000111110001010111100110010101011101101011111100110110000000000011112222222112121111212222121111112121222222222121111222211122121211112111111111111111111111", "positions_angstrom": [[10.264, 2.8, 5.51], [2.263, 7.018, 7.054], [2.106, 6.038, 11.234], [8.562, 1.017, 13.604], [4.936, 6.15, 14.815], [3.798, 2.827, 8.299], [10.419, 5.594, 7.55], [8.931, 3.667, 6.019], [3.517, 6.931, 6.051], [3.763, 2.468, 13.472], [4.203, 0.8, 10.053], [3.642, 2.348, 9.846], [2.606, 3.358, 14.132], [6.083, 9.504, 10.893], [2.628, 7.058, 8.635], [5.298, 7.05, 7.875], [6.586, 6.3, 8.467], [-0.072, 9.157, 15.62], [7.691, 7.498, 8.532], [8.989, 6.608, 10.748], [1.378, 5.684, 6.871], [0.598, 10.138, 14.483], [5.138, 7.786, 14.56], [8.076, 1.14, 12.091], [0.75, 0.255, 11.07], [4.754, 1.205, 6.358], [3.985, 2.627, 6.695], [6.697, 1.496, 9.989], [5.05, 3.564, 13.626], [5.816, 10.239, 8.328], [1.142, 0.468, 6.14], [6.64, 8.029, 13.904], [9.658, 3.0, 8.58], [4.72, 8.637, 15.854], [2.437, 2.69, 6.146], [2.041, 2.324, 10.116], [10.167, 6.987, 8.326], [5.753, 5.02, 13.938], [9.19, 2.307, 9.938], [4.308, 8.25, 13.194], [7.506, 3.908, 5.232], [1.377, 8.334, 10.664], [5.711, 0.215, 9.861], [3.308, 9.922, 7.45], [4.332, 3.278, 10.933], [5.055, 7.336, 6.288], [0.517, 9.572, 10.006], [9.069, 7.509, 9.423], [6.174, 6.062, 10.021], [7.502, 0.217, 14.567], [9.492, 9.036, 9.862], [1.453, 1.669, 11.45], [1.452, 8.335, 6.546], [1.031, 9.946, 8.547], [2.511, 7.199, 10.222], [0.426, 2.526, 12.301], [5.306, 8.948, 6.064], [3.956, 7.807, 10.615], [7.503, 3.64, 11.38], [5.923, 6.235, 5.422], [10.247, 4.506, 8.732], [1.723, 9.815, 7.125], [6.281, 4.722, 5.994], [6.855, 5.044, 7.483], [4.933, 3.802, 6.066], [8.547, 2.899, 7.401], [9.44, 5.187, 6.329], [0.447, 2.175, 7.995], [0.943, 2.064, 6.425], [4.836, 10.209, 7.023], [3.847, 3.192, 18.095], [7.868, 2.163, 10.865], [2.42, 4.125, 18.155], [0.319, 3.418, 18.036], [0.229, 5.843, 23.701], [0.224, 8.285, 23.762], [8.978, 1.897, 23.34], [1.974, 5.892, 21.742], [3.724, 5.842, 23.699], [1.976, 0.644, 21.758], [1.975, 7.138, 23.331], [5.592, 7.684, 11.517], [8.002, 8.153, 16.423], [8.975, 8.617, 21.949], [4.425, 1.102, 14.109], [5.478, 1.897, 23.34], [7.153, 2.692, 16.663], [5.393, 0.638, 19.671], [7.224, 4.999, 20.002], [9.193, 5.95, 19.52], [5.472, 5.896, 21.742], [3.503, 6.917, 18.969], [0.228, 4.479, 22.224], [1.976, 3.362, 21.943], [7.226, 8.285, 23.764], [0.226, 3.041, 23.759], [7.168, 9.933, 20.104], [8.975, 7.14, 23.333], [6.924, 1.953, 19.637], [8.833, 4.84, 17.912], [7.271, 4.809, 14.465], [0.268, 4.559, 20.03], [3.811, 1.971, 19.265], [8.434, 8.716, 14.584], [3.726, 9.731, 22.24], [0.18, -0.346, 20.015], [8.978, 5.892, 21.745], [0.653, 3.101, 14.211], [7.227, 9.733, 22.243], [5.477, 3.367, 21.945], [7.227, 0.599, 23.717], [1.976, 1.894, 23.34], [0.226, 9.731, 22.241], [8.98, 3.363, 21.941], [7.229, 4.479, 22.222], [0.229, 0.598, 23.717], [3.724, 8.283, 23.761], [7.261, 8.776, 18.117], [3.727, 0.597, 23.716], [0.526, 6.685, 18.689], [3.824, 9.937, 20.163], [5.233, 4.175, 18.347], [4.146, 2.417, 16.752], [5.477, 8.621, 21.953], [7.229, 3.042, 23.755], [5.476, 0.648, 21.758], [5.475, 7.139, 23.331], [1.152, 1.71, 18.358], [5.268, 5.855, 19.591], [5.635, -0.304, 17.9], [3.726, 4.478, 22.224], [1.975, 8.617, 21.95], [-0.076, 3.567, 16.15], [8.977, 0.644, 21.759], [1.679, 9.234, 13.681], [7.224, 5.844, 23.695], [2.214, 9.505, 18.094], [2.076, 0.398, 19.466], [9.188, 2.538, 18.887], [3.72, 4.692, 20.25], [3.725, 3.04, 23.756], [8.82, 0.742, 19.645], [2.087, 5.711, 19.56], [7.342, 3.485, 18.418], [5.893, 7.414, 18.557], [8.442, 3.697, 15.569], [3.393, 10.093, 13.231], [9.698, 10.299, 13.557], [5.705, 1.038, 15.923], [8.7, 7.778, 19.128], [0.101, 4.992, 13.594], [5.772, 4.434, 10.994], [2.82, 1.429, 12.41], [1.053, 7.012, 12.916], [8.758, -0.225, 17.975], [8.621, 5.343, 12.536], [4.059, 8.528, 17.798], [0.06, 8.781, 17.832], [1.048, 1.105, 14.873], [5.943, 5.77, 12.479], [9.374, 7.428, 13.468], [9.025, 2.426, 14.202]]}, "notes_on_the_results": {"known_limit": "Where our DFT code holds a lanthanide's 4f shell in the core, it uses pslibrary's PAW files with an added f projector. That projector was set by agreement with VASP, so a repeat in VASP isn't wholly independent. "}, "run_times": ["melt and quench of 2 cells with the learned potential PET-MAD, 64 runs (162 atoms): 2,073 to 5,385 s each on 4 vCPUs (AMD EPYC, Intel Xeon).", "r²SCAN relaxation in our DFT code, 128 runs (162 atoms): 126 to 837 s each on 16 vCPUs (AMD EPYC, Intel Xeon).", "HSE06 single point in our DFT code, 4 runs (162 atoms): 454 to 574 s each on 16 vCPUs (AMD EPYC)."]}